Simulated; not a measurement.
{"formula": "Ce4NpS7", "space_group": "Cm", "property": "a calculation that gave no result", "of": {"calculation": "relaxation and ground state"}, "method": {"name": "r²SCAN", "program": "dft"}, "structure": {"left_out_as_possibly_compressed": true, "relaxed_in": null, "starting_structure": "a calculated one from the Alexandria database"}, "notes_on_the_results": {"notes": ["The electrons settled in another state when the bands were calculated."]}, "run_times": {"relaxation_and_ground_state": ["The learned potential PET-OMat, first guess at the structure, which DFT may not use (12 atoms): 10 s on 4 vCPUs (AMD EPYC).", "r²SCAN single point, 2 runs (12 atoms, 36 k-points, spin-polarised): 8.8 to 12 min each on 4 vCPUs (Intel Xeon).", "r²SCAN single point, 48 runs (spin-polarised): from 2.5 min (12 atoms, 120 k-points, light settings) to 47 min (24 atoms, 72 k-points, light settings) on 16 vCPUs, summing to 18 h.", "r²SCAN single point, 2 runs (24 atoms, 160 k-points, spin-polarised): 1.9 to 2.0 h each on 32 vCPUs (Intel Xeon).", "r²SCAN relaxation, with its SCF unconverged, 7 runs (spin-polarised): from 2.0 min (12 atoms, 81 k-points) to 28 min (24 atoms, 72 k-points) on 16 vCPUs, summing to 83 min.", "r²SCAN relaxation, 3 runs (12 atoms, spin-polarised): from 20 min (81 k-points, 6 steps) to 33 min (150 k-points, 7 steps) on 16 vCPUs (Intel Xeon), summing to 74 min.", "r²SCAN relaxation, 5 runs (spin-polarised): from 14 min (12 atoms, 320 k-points, 7 steps) to 84 min (24 atoms, 72 k-points, 6 steps) on 32 vCPUs, summing to 3.7 h.", "r²SCAN single point, with its SCF unconverged, 9 runs (spin-polarised): from 4.3 min (12 atoms, 120 k-points, light settings) to 49 min (24 atoms, 160 k-points) on 16 vCPUs (Intel Xeon), summing to 2.5 h.", "r²SCAN single point with band energies, 4 runs (12 atoms, 320 k-points, bands at 236 k-points, spin-polarised): 15 to 25 min each on 16 vCPUs, summing to 81 min.", "r²SCAN single point with band energies (12 atoms, 320 k-points, bands at 236 k-points, spin-polarised): 6.4 min on 32 vCPUs (AMD EPYC).", "Together these used 639 vCPU-hours."]}}